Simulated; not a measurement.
{"series": "Binding of NH₃, to give Hg(II) with n × ammonia, at a net charge of +2", "what_changes": "the number of ligands, n", "about": "These values are gathered from the members' own records, and the series may have further members that aren't given here. A pair of members is compared in the methods that have both. The methods disagree on it if two put it in opposite orders, each by more than any stated margin, and it's otherwise too close to tell if one is within that margin. Signs are counted likewise. A percentage is null where the mean size is within the margin. Agreement between methods doesn't show that they're right.", "quantities": [{"quantity": "log₁₀ K of binding, with 12 outer waters", "methods_and_checks": ["Single points in def2-TZVPD and SMD water, with any CCSD(T) in a local approximation (DLPNO) and near its basis limit, on B3LYP-D4's structures and vibrations of the lowest forms that a learned potential proposed, at 25 °C. Any CCSD(T) has ωB97M-V's outer waters. All methods share their arrangements, which scatter by about 6 kJ/mol a solute, so small differences between members may be chance. Against 553 binding constants that were measured, or follow from measured constants, ωB97M-V's values with 12 outer waters were 2.5 powers of ten off on average (50% of their mean size), with a mean error of +1.8. The other methods' average misses were: PBE0-D3(BJ) 3.3, r²SCAN-D4 2.9, CCSD(T) 2.5 (on 131). Between like-charged cases that differ only in the ion or the ligand, the 2741 changes were off by 67% of their measured mean size, and 92% of the 1754 of a power of ten or more had the right sign. Within one oxidation state, the 2708 changes were off by 67% of their measured mean size, and 92% of the 1736 of a power of ten or more had the right sign. The check of ωB97M-V, whose marks were 2 powers of ten, 50% and 85%, was missed."], "members": [{"member": "n = 1", "note": "[Hg(H₂O)₆]²⁺ + NH₃ ⇌ [Hg(NH₃)(H₂O)₅]²⁺ + H₂O.", "ωB97M-V": 8.9, "PBE0-D3(BJ)": 10.5, "r²SCAN-D4": 9.2, "CCSD(T)": 10.1}, {"member": "n = 2", "note": "[Hg(NH₃)(H₂O)₅]²⁺ + NH₃ ⇌ [Hg(NH₃)₂(H₂O)₂]²⁺ + 3 H₂O.", "ωB97M-V": 8.6, "PBE0-D3(BJ)": 9.1, "r²SCAN-D4": 7.7}, {"member": "n = 3", "note": "[Hg(NH₃)₂(H₂O)₂]²⁺ + NH₃ ⇌ [Hg(NH₃)₃(H₂O)₂]²⁺.", "ωB97M-V": 3.2, "PBE0-D3(BJ)": 2.6, "r²SCAN-D4": 2.1}, {"member": "n = 4", "note": "[Hg(NH₃)₃(H₂O)₂]²⁺ + NH₃ ⇌ [Hg(NH₃)₄]²⁺ + 2 H₂O.", "ωB97M-V": 2.2, "PBE0-D3(BJ)": 1.6, "r²SCAN-D4": 0.4, "CCSD(T)": 2.6}, {"member": "n = 5", "note": "[Hg(NH₃)₄]²⁺ + NH₃ ⇌ [Hg(NH₃)₅]²⁺.", "ωB97M-V": -0.2, "PBE0-D3(BJ)": -0.6, "r²SCAN-D4": -0.6, "CCSD(T)": -1.4}, {"member": "n = 6", "note": "[Hg(NH₃)₅]²⁺ + NH₃ ⇌ [Hg(NH₃)₆]²⁺.", "ωB97M-V": -2.0, "PBE0-D3(BJ)": -3.0, "r²SCAN-D4": -1.9, "CCSD(T)": -3.3}], "agreement": {"margin": 0.5, "all methods": {"on_each_member's_sign": {"agree": 4, "disagree": 0, "too_close_to_tell": 2}, "on_each_pair's_order": {"agree": 14, "disagree": 0, "too_close_to_tell": 1}}, "PBE0-D3(BJ) against ωB97M-V": {"on_each_member's_sign": {"agree": 5, "disagree": 0, "too_close_to_tell": 1}, "on_each_pair's_order": {"agree": 14, "disagree": 0, "too_close_to_tell": 1}, "mean_difference": -0.0833, "mean_absolute_difference_as_percent_of_the_mean_size": 18.7, "mean_absolute_difference_in_changes_between_members_as_percent_of_their_mean_size": 20.1}, "r²SCAN-D4 against ωB97M-V": {"on_each_member's_sign": {"agree": 4, "disagree": 0, "too_close_to_tell": 2}, "on_each_pair's_order": {"agree": 14, "disagree": 0, "too_close_to_tell": 1}, "mean_difference": -0.633, "mean_absolute_difference_as_percent_of_the_mean_size": 18.3, "mean_absolute_difference_in_changes_between_members_as_percent_of_their_mean_size": 17.8}, "CCSD(T) against ωB97M-V": {"on_each_member's_sign": {"agree": 3, "disagree": 0, "too_close_to_tell": 1}, "on_each_pair's_order": {"agree": 6, "disagree": 0}, "mean_difference": -0.225, "mean_absolute_difference_as_percent_of_the_mean_size": 30.8, "mean_absolute_difference_in_changes_between_members_as_percent_of_their_mean_size": 25.9}}}, {"quantity": "log₁₀ K of binding, with no outer waters", "methods_and_checks": ["Single points in def2-TZVPD and SMD water, with any CCSD(T) in a local approximation (DLPNO) and near its basis limit, on B3LYP-D4's structures and vibrations of the lowest forms that a learned potential proposed, at 25 °C. Each species' form was chosen by ωB97M-V, allowing for outer waters, and so needn't be its lowest without them, or in another method. Against 553 binding constants that were measured, or follow from measured constants, ωB97M-V's values with no outer waters were 9.3 powers of ten off on average (185% of their mean size), with a mean error of +9.3. The other methods' average misses were: PBE0-D3(BJ) 10.0, r²SCAN-D4 10.1, LC-ωPBE-D3(BJ) 10.4, CCSD(T) 9.1 (on 188). Between like-charged cases that differ only in the ion or the ligand, the 2741 changes were off by 121% of their measured mean size, and 93% of the 1754 of a power of ten or more had the right sign. Within one oxidation state, the 2708 changes were off by 120% of their measured mean size, and 93% of the 1736 of a power of ten or more had the right sign. The check of ωB97M-V, whose marks were 2 powers of ten, 50% and 85%, was missed."], "members": [{"member": "n = 1", "note": "[Hg(H₂O)₆]²⁺ + NH₃ ⇌ [Hg(NH₃)(H₂O)₅]²⁺ + H₂O.", "ωB97M-V": 10.2, "PBE0-D3(BJ)": 11.5, "r²SCAN-D4": 10.7, "LC-ωPBE-D3(BJ)": 11.4, "CCSD(T)": 11.5}, {"member": "n = 2", "note": "[Hg(NH₃)(H₂O)₅]²⁺ + NH₃ ⇌ [Hg(NH₃)₂(H₂O)₃]²⁺ + 2 H₂O.", "ωB97M-V": 12.1, "PBE0-D3(BJ)": 14.4, "r²SCAN-D4": 12.6, "LC-ωPBE-D3(BJ)": 14.6, "CCSD(T)": 14.6}, {"member": "n = 3", "note": "[Hg(NH₃)₂(H₂O)₃]²⁺ + NH₃ ⇌ [Hg(NH₃)₃(H₂O)₂]²⁺ + H₂O.", "ωB97M-V": 3.4, "PBE0-D3(BJ)": 2.9, "r²SCAN-D4": 2.2, "LC-ωPBE-D3(BJ)": 3.6, "CCSD(T)": 2.8}, {"member": "n = 4", "note": "[Hg(NH₃)₃(H₂O)₂]²⁺ + NH₃ ⇌ [Hg(NH₃)₄]²⁺ + 2 H₂O.", "ωB97M-V": 4.8, "PBE0-D3(BJ)": 5.2, "r²SCAN-D4": 4.0, "LC-ωPBE-D3(BJ)": 5.7, "CCSD(T)": 5.2}, {"member": "n = 5", "note": "[Hg(NH₃)₄]²⁺ + NH₃ ⇌ [Hg(NH₃)₅]²⁺.", "ωB97M-V": -1.8, "PBE0-D3(BJ)": -1.6, "r²SCAN-D4": -0.9, "LC-ωPBE-D3(BJ)": -2.4, "CCSD(T)": -3.1}, {"member": "n = 6", "note": "[Hg(NH₃)₅]²⁺ + NH₃ ⇌ [Hg(NH₃)₆]²⁺.", "ωB97M-V": -2.3, "PBE0-D3(BJ)": -2.2, "r²SCAN-D4": -1.8, "LC-ωPBE-D3(BJ)": -2.9, "CCSD(T)": -3.5}], "agreement": {"margin": 0.5, "all methods": {"on_each_member's_sign": {"agree": 6, "disagree": 0}, "on_each_pair's_order": {"agree": 14, "disagree": 0, "too_close_to_tell": 1}}, "PBE0-D3(BJ) against ωB97M-V": {"on_each_member's_sign": {"agree": 6, "disagree": 0}, "on_each_pair's_order": {"agree": 14, "disagree": 0, "too_close_to_tell": 1}, "mean_difference": 0.633, "mean_absolute_difference_as_percent_of_the_mean_size": 13.9, "mean_absolute_difference_in_changes_between_members_as_percent_of_their_mean_size": 16.3}, "r²SCAN-D4 against ωB97M-V": {"on_each_member's_sign": {"agree": 6, "disagree": 0}, "on_each_pair's_order": {"agree": 14, "disagree": 0, "too_close_to_tell": 1}, "mean_difference": 0.0667, "mean_absolute_difference_as_percent_of_the_mean_size": 12.7, "mean_absolute_difference_in_changes_between_members_as_percent_of_their_mean_size": 13.2}, "LC-ωPBE-D3(BJ) against ωB97M-V": {"on_each_member's_sign": {"agree": 6, "disagree": 0}, "on_each_pair's_order": {"agree": 14, "disagree": 0, "too_close_to_tell": 1}, "mean_difference": 0.6, "mean_absolute_difference_as_percent_of_the_mean_size": 17.3, "mean_absolute_difference_in_changes_between_members_as_percent_of_their_mean_size": 19.7}, "CCSD(T) against ωB97M-V": {"on_each_member's_sign": {"agree": 6, "disagree": 0}, "on_each_pair's_order": {"agree": 14, "disagree": 0, "too_close_to_tell": 1}, "mean_difference": 0.183, "mean_absolute_difference_as_percent_of_the_mean_size": 21.1, "mean_absolute_difference_in_changes_between_members_as_percent_of_their_mean_size": 25.1}}}, {"quantity": "the product's shortest bond from the centre to that ligand, in Å", "methods_and_checks": ["B3LYP-D4 in C-PCM water, with no outer waters. Each species' form was chosen by ωB97M-V, allowing for outer waters, and so needn't be its lowest without them, or in another method."], "members": [{"member": "n = 1", "note": "In [Hg(NH₃)(H₂O)₅]²⁺.", "B3LYP-D4": 2.18}, {"member": "n = 2", "note": "In [Hg(NH₃)₂(H₂O)₃]²⁺.", "B3LYP-D4": 2.117}, {"member": "n = 3", "note": "In [Hg(NH₃)₃(H₂O)₂]²⁺.", "B3LYP-D4": 2.211}, {"member": "n = 4", "note": "In [Hg(NH₃)₄]²⁺.", "B3LYP-D4": 2.302}, {"member": "n = 5", "note": "In [Hg(NH₃)₅]²⁺.", "B3LYP-D4": 2.352}, {"member": "n = 6", "note": "In [Hg(NH₃)₆]²⁺.", "B3LYP-D4": 2.472}]}]}